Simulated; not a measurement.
{"formula": "Ba2InSbSe5", "space_group": "Cmc2_1", "property": "point defect", "of": {"defect": "F on Se's site", "site": ["Se", "4a", 0, 0.2836, 0.0252]}, "method": {"name": "HSE06 supercell at one k-point, with the atoms held where r²SCAN+rVV10 left them after a search in PBEsol, and corrected for its size", "program": "VASP 6.6.1, with our DFT code for the band gap and the permittivities, and pydefect 0.10.1 for the correction"}, "notes": ["Only the nearest neighbours are listed, so longer bonds may be left out.", "The remaining notes are on the crystal's structure and ground state.", "Without spin–orbit coupling, a narrow gap in r²SCAN+rVV10 of a compound of Sb, Te, Hg or Tl can be too wide as well as too narrow."], "caution": "Some of these results are doubtful; see the notes after them.", "values": {"host_band_gap_eV": 1.48, "stable_charges": [1, -1], "further_charges_may_be_stable": true, "transition_levels": [{"charges": "+1/-1", "above_valence_band_eV": 1.41, "below_conduction_band_eV": 0.07}]}, "structure": {"cell": {"a": 4.304, "b": 19.022, "c": 13.157}, "sites": [["Ba", "4a", 0, 0.1134, 0], ["Ba", "4a", 0, 0.1297, 0.3788], ["In", "4a", 0, 0.4393, 0.2418], ["Sb", "4a", 0, 0.218, 0.6658], ["Se", "4a", 0, 0.0439, 0.6306], ["Se", "4a", 0, 0.2836, 0.0252], ["Se", "4a", 0, 0.3104, 0.3213], ["Se", "4a", 0, 0.3545, 0.687], ["Se", "4a", 0, 0.4963, 0.9121]], "relaxed_in": "r²SCAN+rVV10", "starting_structure": "a measured one from the Crystallography Open Database"}, "ground_state": {"method": "r²SCAN+rVV10", "program": "our DFT code", "energy_above_hull_meV_per_atom": 0, "magnetic_order": "none"}, "notes_on_the_results": {"notes": ["By its imaginary polar vibration the perfect crystal would distort at 0 K, and these numbers are for the undistorted form.", "Charges from +1 to −1 were calculated, in a supercell of 54 atoms whose images lie 11.5 Å apart. There, at one mean-value k-point, away from Γ, VASP relaxed 13 defect structures with PBEsol, and then, with r²SCAN+rVV10, the best at each charge that the defect held. A relaxation stops, often at its first step in the second functional, once it is predicted to gain under 4 meV more in the first or 8 meV in the second, and that gain is counted. One that runs out of steps may have up to 50 meV left. The size correction (after Kumagai and Oba) uses a static permittivity taken as 15 to over 200 by axis. In our DFT code's perturbation theory with r²SCAN a polar vibration is imaginary, at 38i cm⁻¹, so the crystal has no static permittivity of its own, and that vibration is taken as real and very soft. Of three sites it is on the one that is lowest at a charge of +1, by 0.28 and 0.89 eV in PBEsol. Its other charges were started only there, and on another site its levels may differ. Of the five sites that Se has, only three were calculated.", "VASP then ran HSE06 on four of the defect's structures and on the perfect cell, with the atoms held. Those are the states that were stable in r²SCAN or might become so, and the hybrid hasn't tested any other charge. The valence-band top is the perfect cell's highest level, moved by r²SCAN's step from its k-point to the true top, and the gap of 1.5 eV is HSE06's by our DFT code. These values leave out spin–orbit coupling, which narrows the ground state's gap by 0.03 eV.", "As the Fermi level rises through the gap, the defect's charge goes from +1 to −1. (+1/−1) lies 1.41 eV above the valence-band top and 0.07 eV below the conduction-band bottom. It takes more than one electron at once, but there the charge 0 lies 0.07 eV higher by a hydrogen-like estimate, so near that a negative U isn't shown.", "Counting from the valence-band top, the study from r²SCAN+rVV10's energies, in the same gap, has (+1/0) at 1.24 eV; (0/−1) at 1.27 eV. That study's energy at a charge of 0 isn't plain r²SCAN's, whose self-interaction tends to spread a carrier. The trapped electron's energy is taken from its orbital, as calculated in the same structure without that carrier.", "At a charge of +1, it has 3 Ba at 2.68 to 2.90 Å, where Se had 2 Sb at 2.84 Å and 3 Ba at 3.25 to 3.33 Å (of which 2 Sb are now 3.42 Å away), and lies 0.8 Å off the site. At a charge of −1, it has 3 Ba at 2.55 to 2.93 Å, where Se had 2 Sb at 2.84 Å and 3 Ba at 3.25 to 3.33 Å (of which 2 Sb are now 3.63 to 3.68 Å away), and lies 1.2 Å off the site.", "A charge of 0 came out stable in r²SCAN, and here its energy is only an estimate, so the level that skips it may be false.", "The level (+1/−1) lies so near the conduction-band bottom that the charge −1 may not be stable."], "on_the_method": {"known_error": "Twenty donors' levels were 0.13 eV from measured ones on average, but the eight deeper than 0.1 eV were 0.3 off and the worst 1.2."}}, "run_times": {"this_property": ["Our DFT code, r²SCAN single point, 2 runs (18 atoms): 50 s (20 k-points) and 2.4 min (80 k-points) on 4 vCPUs (Intel Xeon).", "Our DFT code, r²SCAN single point with band energies, 2 runs (18 atoms, 20 k-points): 12 s (bands at 21 k-points) and 18 s (bands at 49 k-points) on 16 vCPUs (AMD EPYC).", "Our DFT code, r²SCAN single point with band energies (18 atoms, 20 k-points, bands at 17 k-points): 2.0 min on 4 vCPUs (Intel Xeon).", "Our DFT code, HSE06 single point with band energies (18 atoms, 40 k-points, bands at 2 k-points): 6.8 min on 32 vCPUs (AMD EPYC).", "Our DFT code, r²SCAN single point with band energies (18 atoms, 60 k-points, bands at 4 k-points): 43 s on 4 vCPUs (AMD EPYC).", "Our DFT code, r²SCAN DFPT Γ-point phonons, permittivity and Born charges with their ground state (18 atoms, 40 k-points, further k-points of its own for the field's response): 3.2 min on 16 vCPUs (AMD EPYC).", "Our DFT code, r²SCAN DFPT Γ-point phonons with their ground state (18 atoms, 120 k-points): 3.2 min on 16 vCPUs (AMD EPYC).", "pydefect, finite-size charge corrections, 19 runs: 2 to 5 s each on 4 vCPUs, summing to 64 s.", "Its runs, timed or not, include those on the perfect crystal, and the semilocal search for the defect's structures."]}}